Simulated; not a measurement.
{"formula": "RbFeTiS3", "space_group": "Cmcm", "property": "effective masses", "method": {"name": "r²SCAN without spin–orbit coupling or phonons, as the bare bands' conductivity masses, averaged over each edge's carriers at 300 K", "program": "The DFT code and BoltzTraP2 26.3.1", "known_error": "We have no test on magnets, whose masses depend strongly on the functional."}, "notes": ["A carrier's mass is the harmonic mean over directions.", "The distance to the next band is the least at one k-point, among the states within 0.1 eV of the edge.", "The moments are held in their order, which a real crystal may have lost at 300 K. Another order, even of nearly the same energy, can halve or double a heavy mass.", "The remaining notes are on the crystal's structure and ground state.", "r²SCAN's large moments can open a gap in a chalcogenide or pnictide of Fe, Co or Ni that is really a metal, as FeSe is, though a real gap may also be over twice as wide.", "r²SCAN can choose the wrong magnetic order, or give one to a crystal that really has none.", "r²SCAN puts the magnetic metals Cr, Fe and Co too low in energy beside many of their compounds, so this crystal's energy above the hull may be too high."], "caution": "Some of these results are doubtful; see the notes after them.", "structure": {"cell": {"a": 3.63, "b": 14.968, "c": 9.529}, "sites": [["Rb", "4c", 0, 0.255, 0.25], ["Fe", "4c", 0, 0.5286, 0.25], ["Ti", "4a", 0, 0, 0], ["S", "4c", 0, 0.9382, 0.25], ["S", "8f", 0, 0.3895, 0.5522]], "relaxed_in": "r²SCAN", "starting_structure": "a calculated one from the Alexandria database"}, "values": {"electron_mass_mₑ": 1.6, "electron_masses_by_direction_mₑ": {"along a": 0.67, "along c": 3.5, "along b": 9.5}, "electron_density_of_states_mass_mₑ": 3.2, "effective_density_of_conduction_states_at_300_K_per_cm3": 1.4e+20, "distance_to_the_next_conduction_band_of_its_spin_eV": 0.0, "hole_mass_mₑ": 1.3, "hole_masses_by_direction_mₑ": {"along c": 0.45, "along a": 9.5, "along b": 45}, "hole_density_of_states_mass_mₑ": 5.0, "effective_density_of_valence_states_at_300_K_per_cm3": 2.8e+20, "distance_to_the_next_valence_band_of_its_spin_eV": 0.01}, "ground_state": {"method": "r²SCAN", "program": "dft", "energy_above_hull_meV_per_atom": 1, "magnetic_order": "antiferromagnetic"}, "notes_on_the_results": {"notes": ["The gap of these bands, 0.15 eV, is well under HSE06's, 1.08, but HSE06 can overstate the gaps of such compounds, so either may be the nearer.", "The real crystal may be a metal, without these band edges.", "The magnetic cell is twice as large as the crystal's primitive cell. That folds the bands, so the next band can be the same one, brought from another wavevector."]}, "run_times": {"this_property": ["r²SCAN single point with band energies, 7 runs (24 atoms, 90 k-points, spin-polarised): from 51 s (bands at 1 k-point) to 3.0 min (bands at 256 k-points) on 16 vCPUs (Intel Xeon), summing to 15 min.", "BoltzTraP2, band interpolation and Boltzmann transport (24 atoms, 14 bands, 786 irreducible k-points): 35 s on 4 vCPUs (AMD EPYC).", "Together these used 4.1 vCPU-hours."]}}